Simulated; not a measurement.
{"fragment": "AlCl3", "formula": "AlCl3", "covered_by": "Al*, 4 in the cell, or 3.9 a nm²", "face": "IrAl(110)", "about": "Part of a network of reactions for the thermal atomic layer deposition of IrAl on itself. The slab was cut from the crystal at rev-vdW-DF2's lattice (a = 3.006 Å), and is 6.5 Å thick, with its lowest 50% of atoms held and Al and Ir outermost. In rev-vdW-DF2 it had the lowest surface energy, by only 1 to 3%, of 8 endings of 5 low-index faces that aren't polar, each in its smallest cell, at chemical potentials midway between those of the film's equilibria with its two neighbouring solids. In rev-vdW-DF2's tests of this slab with Cl, CO and an adatom, a finer k-mesh than the energies' moved an energy of adsorption by up to 0.04 eV (2.2%), a wider cell (where the site was the same) by 0.02 eV (1.0%), and more held layers by 0.08 eV (4.1%), where the percentages are of those energies' mean size.", "method": "Plane-wave PAW DFT in our DFT code. rev-vdW-DF2 made the structures and vibrations, from starts that learned potentials proposed, and r²SCAN+rVV10, optB88-vdW and RPBE are single points on those structures. optB88-vdW is close kin to rev-vdW-DF2, so their agreement shows little. RPBE has no dispersion, so it binds large fragments too weakly, to the slab and to each other. A star marks what is adsorbed. Energies are electronic, with no zero-point energy unless they say so. PET-MAD ran with D3 dispersion. The slab is Al32Ir32, with its lowest 32 atoms held, in a cell of 1.02 nm² by 25 Å, with a dipole correction. Its k-mesh is 2×2 shifted for structures and 3×3 for energies, which are extrapolated from a Gaussian smearing of 0.2 eV. Each energy had a search for lower electronic states. rev-vdW-DF2's also tested for a magnet, and the other methods have spin only where it found one. In a bond or a structure the slab's atoms are marked (s) and the layer's (l), and z is from the slab's highest atom under the layer alone. Atoms count as bonded within 1.22 times the sum of their covalent radii plus 0.1 Å, and hollows of different stacking aren't told apart. Wavenumbers are with the slab held still, so by the reduced mass the stretch of a bond to one of its atoms is too low, by up to about half where that atom is much the lighter. The layer is held still too, so the stretch of a heavy atom's bond to one of its light atoms can be several times too low. The layer serves as the surface. Its atoms stay near their places in the lowest arrangement found in which all touch the slab, and none of the slab's moves by over about 1.8 Å. Each energy is taken against that layer alone. Whatever the equation names is added to the whole layer. Whether such a layer would form, or last at a process's temperature, isn't tested here.", "the_layer_alone_in_rev-vdW-DF2": {"copies_by_their_bonds": {"Al to 2 Al and 2 Ir": 4}}, "known_errors": ["Against 9 binding energies of H, O and small molecules on Ru, Rh and Ir, derived from measurements, the mean absolute error was 0.33 eV (29% of the mean size) in rev-vdW-DF2, 0.49 (43%) in r²SCAN+rVV10, 0.33 (29%) in optB88-vdW and 0.29 (25%) in RPBE. In rev-vdW-DF2, all of them were too strong. RPBE's error is mostly that of NH₃ and two alkanes, which it binds too weakly or not at all. In rev-vdW-DF2, 7 differences between them of over 0.2 eV (0.61 on average) were 25% off, and 100% had the right sign. So rev-vdW-DF2 missed our pass mark (0.2 eV and 25%, with differences under 50% off and 85% right in sign). Trends between faces are barely tested. No measured case had a halogen, a precursor or a large ligand, or was on Mo or a compound.", "In all 26 whole reactions that were checked against tabulated enthalpies (of metal halides, carbonyls and RuO₄), all four methods put the way from the gaseous precursor to the film too far uphill, by a mean 1.6 to 1.9 eV a molecule (47% to 57% of the mean size). Their spread doesn't show this error, and how it's shared among the steps is unknown.", "That check is of clean faces. Among spectators only two values were checked, water's binding among O on Ru and CO's barrier to burning among O on Rh (with 0.44 of a layer, against the measured 0.5), and the mean absolute error was 0.18 eV (20% of the mean size) in rev-vdW-DF2, 0.33 (37%) in r²SCAN+rVV10, 0.18 (21%) in optB88-vdW and 0.27 (30%) in RPBE. These are too few for a pass.", "A lower arrangement may exist. A fragment that is no step's reactant has seldom had such a start.", "Of 161 random states and tops on covered faces, a search twice as long from another seed found one lower by over 0.1 eV for 29 (18%), by 1.12 eV at most, and only a higher one for 25. It found one for 1 of the 2 that had none.", "In 14 random cases with no spin in the narrower cells, VASP's r²SCAN+rVV10 gave the saddles' heights over their two ends within 0.008 eV of this program's on average (1.0% of their mean size), and 0.04 eV at worst."], "search": "The learned potential PET-MAD relaxed 112 starts, and then 64 changes to the lowest. The starts brought the free molecule down onto the layer, and as that could bond its centre to the surface, 48 more were docked. Another learned potential relaxed the lowest again, with more starts. DFT relaxed 5 of the proposed structures.", "reaction": "AlCl3(g) → AlCl3*", "its_energy_eV": {"covered": {"rev-vdW-DF2": -2.1, "r²SCAN+rVV10": -2.33, "optB88-vdW": -2.19, "RPBE": -1.58, "range": "0.75 eV, 37% of their mean size (0.23 eV without RPBE)", "signs": "agree"}, "clean": {"rev-vdW-DF2": -2.08, "r²SCAN+rVV10": -2.29, "optB88-vdW": -2.08, "RPBE": -1.08}}, "rise_from_the_clean_face_eV": {"rev-vdW-DF2": -0.02, "r²SCAN+rVV10": -0.04, "optB88-vdW": -0.11, "RPBE": -0.5, "range": "0.48 eV, 287% of their mean size (0.09 eV without RPBE)", "signs": "too near zero to tell"}, "in_rev-vdW-DF2": {"bonded": "Al to 1 Al; Cl to 1 Al", "bonded_on_the_clean_face": "Al to 1 Al and 1 Ir; Cl to 1 Ir; Cl to 1 Al", "bonds_to_the_slab_Å": {"Al1–Al(l)": [2.59], "Cl3–Al(l)": [2.22]}, "own_bonds_Å": {"Al1–Cl2": 2.12, "Al1–Cl3": 2.51, "Al1–Cl4": 2.17}, "bader_charge_e": "not given, as its basins were doubtful", "work_function_eV": {"the_layer_alone": 4.16, "with_it": 5.24}, "structure_Å": "Al1 0.00 0.00 3.88; Cl2 0.15 -0.67 5.89; Cl3 -2.46 0.50 3.82; Cl4 0.74 2.01 3.55; Al(l) 0.43 -1.39 1.74; Al(l) -2.85 0.86 1.67"}, "doubts": ["Some of these results are doubtful; see the notes after them."], "notes_on_the_results": {"doubts": ["On PET-MAD 44 of 112 starts of AlCl3* broke up, so it may split as it lands. Its state is only the lowest that stayed whole."]}, "run_times": ["a search for a fragment's layers with the learned potential PET-MAD (84 atoms): 885 s on 16 vCPUs (AMD EPYC).", "anneals by molecular dynamics, and relaxations with a learned potential, and not DFT (68 atoms): 103 s on one shared H100.", "relaxations with a learned potential, and not DFT, 2 runs (68 to 72 atoms): 1 to 26 s each on one shared H100.", "rev-vdW-DF2 relaxation of a slab in our DFT code, 10 runs (68 to 72 atoms): 29 to 151 s each on 16 vCPUs (AMD EPYC, Intel Xeon).", "rev-vdW-DF2 single point on a slab in our DFT code, with a search for lower electronic states, 4 runs (68 to 72 atoms): 30 to 235 s each on 16 vCPUs (AMD EPYC, Intel Xeon).", "a search for a fragment's poses with the learned potential PET-MAD (72 atoms): 550 s on 16 vCPUs (Intel Xeon).", "r²SCAN+rVV10 single point on a slab in our DFT code, with a search for lower electronic states, 2 runs (68 to 72 atoms): 90 to 124 s each on 16 vCPUs (AMD EPYC).", "optB88-vdW single point on a slab in our DFT code, with a search for lower electronic states, 2 runs (68 to 72 atoms): 75 to 119 s each on 16 vCPUs (Intel Xeon).", "RPBE single point on a slab in our DFT code, with a search for lower electronic states, 2 runs (68 to 72 atoms): 22 to 25 s each on 16 vCPUs (AMD EPYC).", "rev-vdW-DF2 force constants of an adsorbate by finite differences in our DFT code (72 atoms): 688 s on 16 vCPUs (Intel Xeon)."]}